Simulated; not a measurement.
{"formula": "Mg2Mo3O8", "space_group": "P6_3mc", "property": "point defect", "of": {"defect": "Al on Mg's site", "site": ["Mg", "2b", "1/3", "2/3", 0]}, "method": {"name": "HSE06 supercell at one k-point, with the atoms held where r²SCAN left them after a search in PBEsol, and corrected for its size", "program": "VASP 6.6.1, with our DFT code for the band gap and the permittivities, and pydefect 0.10.1 for the correction"}, "notes": ["Only the nearest neighbours are listed, so longer bonds may be left out.", "The remaining notes are on the crystal's structure and ground state.", "A real form can lie above another if it is made at high pressure or temperature. DFT can also misrank two forms, as r²SCAN puts rutile above anatase, and hcp Co above bcc."], "caution": "Some of these results are doubtful; see the notes after them.", "values": {"host_band_gap_eV": 1.9, "stable_charges": [1, 0], "transition_levels": [{"charges": "+1/0", "above_valence_band_eV": null, "below_conduction_band_eV": null}]}, "structure": {"cell": {"a": 5.752, "c": 10.338}, "sites": [["Mg", "2b", "1/3", "2/3", 0], ["Mg", "2b", "1/3", "2/3", 0.3947], ["Mo", "6c", 0.1826, 0.8174, 0.6799], ["O", "2a", 0, 0, 0.0836], ["O", "2b", "1/3", "2/3", 0.8172], ["O", "6c", 0.1688, 0.8312, 0.2729], ["O", "6c", 0.4836, 0.5164, 0.5492]], "relaxed_in": "r²SCAN", "starting_structure": "a calculated one from the Materials Project"}, "ground_state": {"method": "r²SCAN", "program": "our DFT code", "energy_above_hull_meV_per_atom": 59, "magnetic_order": "none"}, "notes_on_the_results": {"notes": ["Charges from +1 to −1 were calculated, in a supercell of 78 atoms whose images lie 10.0 Å apart. There, at one mean-value k-point, away from Γ, VASP relaxed ten defect structures with PBEsol, and then, with r²SCAN, the best at each charge that the defect held. A relaxation stops, often at its first step in the second functional, once it is predicted to gain under 4 meV more in the first or 8 meV in the second, and that gain is counted. One that runs out of steps may have up to 50 meV left. The size correction (after Kumagai and Oba) uses a static permittivity of 7 to 21 by axis. Of two sites it is on the one that is lowest at a charge of +1, by 0.58 eV in PBEsol. Its other charges were started only there, and on another site its levels may differ.", "VASP then ran HSE06 on two of the defect's structures and on the perfect cell, with the atoms held. Those are the states that were stable in r²SCAN or might become so, and the hybrid hasn't tested any other charge. The valence-band top is the perfect cell's highest level, moved by r²SCAN's step from its k-point to the true top, and the gap of 1.9 eV is HSE06's by our DFT code.", "A carrier is widely spread in the hybrid. In so small a cell its exchange with itself and the size correction then make its level too deep, so that isn't settled.", "As the Fermi level rises through the gap, the defect's charge goes from +1 to 0. (+1/0) isn't settled, and came out 1.51 eV above the valence-band top and 0.39 eV below the conduction-band bottom. No negative state was found to be stable in the gap.", "Counting from the valence-band top, the study from r²SCAN's energies, in the same gap, has (+1/0) not settled.", "At a charge of +1, it has 4 O at 1.77 Å, where Mg had 4 O at 1.89 Å. At a charge of 0, with one unpaired electron and 70% of the atoms' spin on three Mo, it has 4 O at 1.77 Å, where Mg had 4 O at 1.89 Å.", "At a charge of 0, HSE06 leaves a force of 0.9 eV/Å, net of any in the perfect cell, on an atom, so that state might gain up to some tenths of an eV by relaxing. At a charge of 0 a carrier has a wide orbital, which in so small a cell gains up to 0.15 eV too much by exchange with itself, so it may be bound that much less. At a charge of 0 the structure wasn't relaxed in the hybrid, and may spread the electron too far in so polar a crystal, so its level may be deeper.", "At a charge of −1 the extra electrons spread widely from each of the search's usual starting structures that settled in PBEsol, whose conduction band lies too low. So three distorted starting structures were relaxed again at a k-point where that band lies 0.08 eV higher. None gave a settled structure with those electrons localised in the gap. A DX centre isn't ruled out.", "The remaining notes are on the crystal's structure and ground state.", "The crystal lies 59 meV per atom above another structure of this formula, one from our own calculations in space group P6_3mc too but with its atoms arranged differently.", "At its size, the gap in r²SCAN is typically 20 to 40% too narrow, by our tests, and can be under half the real one."], "on_the_method": {"known_error": "Twenty donors' levels were 0.13 eV from measured ones on average, but the eight deeper than 0.1 eV were 0.3 off and the worst 1.2."}}, "run_times": {"this_property": ["Our DFT code, r²SCAN single point (26 atoms, 48 k-points): 7 s on 4 vCPUs (AMD EPYC).", "Our DFT code, HSE06 single point with band energies (26 atoms, 75 k-points, bands at 2 k-points): 2.0 min on 16 vCPUs (AMD EPYC).", "Our DFT code, r²SCAN single point with band energies (26 atoms, 75 k-points, bands at 4 k-points): 11 s on 4 vCPUs (AMD EPYC).", "Our DFT code, r²SCAN DFPT Γ-point phonons, permittivity and Born charges with their ground state (26 atoms, 108 k-points, further k-points of its own for the field's response): 1.9 min on 16 vCPUs (AMD EPYC).", "pydefect, finite-size charge corrections, 17 runs: 2 to 6 s each on 4 vCPUs (AMD EPYC), summing to 47 s.", "Its runs, timed or not, include those on the perfect crystal, and the semilocal search for the defect's structures."]}}